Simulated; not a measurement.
{"reaction": "TeMe2 + NH3 → TeMe(NH2) + CH4", "what": "Exchange of Me in dimethyltellurium with NH3, in the gas", "ligands": {"Me": "methyl", "NH2": "amido"}, "about": "Each species is calculated as one uncharged molecule in vacuum, in its lowest form found, whatever its form in a real solid, liquid or vapour. Molecules are chosen to fill series, and some have never been made.", "series": ["Exchange of Me in MMe2 with NH3, in the gas", "Exchange of X in TeX2 with NH3, in the gas"], "method": {"program": "The DFT code, in Gaussian basis sets, with all electrons and scalar relativity (X2C).", "structures": "Shapes, conformers and spins were searched with the learned potential OrbMol-v2. The lowest few of each spin were then relaxed in PBE0-D3(BJ), which also gave the harmonic vibrations. That used x2c-TZVPPall on C and H, and the energies' basis on other atoms.", "energies": "Single points on those structures, each with a search for lower electronic states, in x2c-TZVPPall (quadruple zeta from K on) with added diffuse functions, and with no counterpoise correction. Open shells are unrestricted, and so is a singlet where that lowers it. Each species has the spin that is lowest in ωB97M-V, which is the main method. ωB97M(2) is a double hybrid.", "CCSD(T)": "On restricted Hartree–Fock orbitals, in x2c-TZVPPall, plus MP2's change on going to x2c-QZVPPall with added diffuse functions. Hf to Hg instead have cc-pwCVTZ-PP and cc-pwCVQZ-PP, with core potentials. The valence is correlated, with any shells just under it, and the rest is frozen. It isn't extrapolated to a complete basis.", "thermal_terms": "An ideal gas at 1 bar, of rigid rotors with PBE0-D3(BJ)'s unscaled harmonic vibrations. The entropy of modes under about 100 cm⁻¹ is damped by Grimme's formula. Only one conformer counts, so entropies and free energies of floppy molecules are rough. All the methods share these terms, and the spin–orbit shift.", "charges_and_bond_orders": "Intrinsic charges and spin populations come from the DFT code's own form of intrinsic atomic orbitals, and bond orders are Wiberg–Mayer indices in similar orbitals.", "spin_orbit_coupling": "Its shift is that of self-consistent two-component PBE0, in a triple-zeta basis with spin–orbit core potentials on heavy atoms. A light degenerate radical has its first-order lowering instead, and a free F, Cl or Br atom has its hydride's shift plus that lowering (an atom's from the DFT code's built-in PBE atom)."}, "check_against_measurements": "This reaction counts as unchecked, as the check had too few cases like it. On 30 measured exchange enthalpies (nearly all the mean, per ligand, of replacing all of a centre's halides, methyls or hydrides with HF or water), ωB97M-V is off by a mean of 5 kJ/mol (11%), and passes the marks that were set beforehand.", "check_of_the_search": "Of 139 random reactions that were searched again, with 2.5 times the effort and other random starts, 0 of 263 species and 2 of 32 saddles came out over 4 kJ/mol lower. The largest fall in a barrier was 41 kJ/mol (13%). The reaction enthalpies moved by a mean of 0.1 kJ/mol (0.04%). That leaves out 1 whose repeat hadn't ended.", "products_less_reactants": {"enthalpy_at_298_K_kJ_per_mol": {"ωB97M-V": 11.0, "PBE0-D3(BJ)": 13.1, "r²SCAN-D4": 8.1, "ωB97M(2)": 10.8, "CCSD(T)": 12.9}, "agreement": "The 5 values agree on its sign. They span 5 kJ/mol, or 45% of ωB97M-V's.", "its_parts_kJ_per_mol": {"ωB97M-V electronic energy": 13.1, "spin–orbit shift": -0.3, "PBE0-D3(BJ) zero-point energy": -1.1, "heating to 298 K": -0.6}, "PBE0-D3(BJ)_entropy_at_298_K_J_per_mol_K": -7, "ωB97M-V_Gibbs_energy_at_1_bar_kJ_per_mol": {"298 K": 13, "500 K": 14, "700 K": 16}, "D3(BJ)_dispersion's_part_of_PBE0's_value_kJ_per_mol": 1.2}, "barrier": {"path": "One step, in the reactant's spin, in which one molecule of the co-reactant binds to the centre, and passes a hydrogen to the leaving ligand's donor atom. No other mechanism was searched, and one may be faster. Any complex of the two reactants isn't calculated here. Where a Lewis acid meets a base such as NH3 or H2O, the barrier from their complex can be higher by 100 kJ/mol or more.", "search": "It's the lowest found in 16 tries with the learned potential OrbMol-v2, refined in PBE0-D3(BJ). Only the potential's own saddle, which lies close by, was followed downhill to both sides.", "check_against_measurements": "This kind of step is unchecked, as the check had no such case. A check on 9 measured activation energies (of β-hydride elimination from alkyls of B, Al and Ga, and of the decay of SiH4, Si2H6 and GeH4) missed its marks, as only 5 gave a saddle in PBE0. With ωB97M-V added for such saddles, 9 of the same cases give one, and ωB97M-V is off by a mean of 10 kJ/mol (6.3%), and most on Si2H6, whose saddle lies under its products. Its changes between like molecules are 83% off, and too few are clear for a verdict.", "from_the_separate_reactants_to_the_saddle_without_tunnelling": {"enthalpy_at_298_K_kJ_per_mol": {"ωB97M-V": 280.3, "PBE0-D3(BJ)": 261.4, "r²SCAN-D4": 250.7, "ωB97M(2)": 285.3, "CCSD(T)": 282.0}, "agreement": "The 5 values agree on its sign. They span 35 kJ/mol, or 12% of ωB97M-V's.", "its_parts_kJ_per_mol": {"ωB97M-V electronic energy": 297.1, "spin–orbit shift": -2.5, "PBE0-D3(BJ) zero-point energy": -10.1, "heating to 298 K": -4.2}, "PBE0-D3(BJ)_entropy_at_298_K_J_per_mol_K": -146, "ωB97M-V_Gibbs_energy_at_1_bar_kJ_per_mol": {"298 K": 324, "500 K": 354, "700 K": 382}, "D3(BJ)_dispersion's_part_of_PBE0's_value_kJ_per_mol": -8.5}, "saddle_in_PBE0-D3(BJ)": {"imaginary_wavenumber_cm⁻¹": 1787, "breaking": [{"bond": "N–H", "length_Å": 1.265, "order": 0.45}, {"bond": "Te–C", "length_Å": 2.768, "order": 0.26}], "forming": [{"bond": "C–H", "length_Å": 1.409, "order": 0.42}, {"bond": "Te–N", "length_Å": 2.261, "order": 0.65}], "moving_hydrogen's_intrinsic_charge_e": 0.26, "centre's_intrinsic_charge_e": 0.44, "atoms_Å": "Te 0.000 0.000 0.000; C 2.559 0.489 0.934; H 3.612 0.476 0.622; H 2.317 1.502 1.246; H 2.451 -0.203 1.767; C -0.133 0.623 2.068; H 0.232 1.636 2.208; H 0.370 -0.074 2.732; H -1.214 0.587 2.234; N 1.704 -0.307 -1.453; H 2.246 0.065 -0.373; H 1.806 -1.265 -1.776; H 1.681 0.314 -2.257"}}, "rates": {"method": "Transition-state theory for this one path, with no tunnelling or recrossing, for a free precursor molecule in 100 Pa of the co-reactant. It's capped where the step or its reverse would outrun the collisions of hard spheres 5 Å across. Where the two bind by over about 90 kJ/mol, most of the precursor can be held as their complex, and reacts more slowly than this. It's the forward rate alone, in the high-pressure limit, so a small molecule at a reactor's pressure can be far slower, and a surface far faster. The rates aren't checked against measurements, and an error of 10 kJ/mol changes one 8-fold at 300 °C. The methods share their entropies, whose error can be tenfold too, and isn't in the spread.", "200 °C": {"log10_of_the_rate_per_s": {"ωB97M-V": -28.6, "PBE0-D3(BJ)": -26.5, "r²SCAN-D4": -25.3, "ωB97M(2)": -29.2, "CCSD(T)": -28.8}, "spread_across_methods_in_powers_of_ten": 3.8, "in_ωB97M-V": {"set_by": "the saddle", "ΔH_kJ_per_mol": 282, "log10_of_the_prefactor_of_exp(−ΔH/RT)_per_s": 2.5}}, "300 °C": {"log10_of_the_rate_per_s": {"ωB97M-V": -23.1, "PBE0-D3(BJ)": -21.4, "r²SCAN-D4": -20.4, "ωB97M(2)": -23.6, "CCSD(T)": -23.3}, "spread_across_methods_in_powers_of_ten": 3.2, "in_ωB97M-V": {"set_by": "the saddle", "ΔH_kJ_per_mol": 283, "log10_of_the_prefactor_of_exp(−ΔH/RT)_per_s": 2.7}}, "400 °C": {"log10_of_the_rate_per_s": {"ωB97M-V": -19.2, "PBE0-D3(BJ)": -17.8, "r²SCAN-D4": -16.9, "ωB97M(2)": -19.6, "CCSD(T)": -19.4}, "spread_across_methods_in_powers_of_ten": 2.7, "in_ωB97M-V": {"set_by": "the saddle", "ΔH_kJ_per_mol": 284, "log10_of_the_prefactor_of_exp(−ΔH/RT)_per_s": 2.8}}}, "species": [{"species": "TeMe2", "name": "dimethyltellurium", "formula": "C2H6Te", "spin": "singlet", "starts_relaxed": {"by the learned potential": 16, "by DFT, until clearly higher": 1}, "in_PBE0-D3(BJ)": {"bonds_to_the_centre": [{"ligand": "Me", "count": 2, "distances_Å": {"Te–C": 2.135}, "bond_order": 1.0, "relaxed_force_constant_N_per_m": 224, "ligand's_intrinsic_charge_e": -0.14}], "angles_degrees": {"C–Te–C": [94]}, "centre's_charge_e": {"intrinsic": 0.29, "Bader": 0.43}, "dipole_moment_D": 1.35, "highest_filled_level_eV": -5.67, "orbital_gap_eV": 5.1, "zero_point_energy_kJ_per_mol": 191.9, "entropy_at_298_K_J_per_mol_K": 313, "strongest_harmonic_infrared_bands_[cm⁻¹,km/mol]": [[857, 13], [901, 22], [1459, 27], [3073, 27], [3176, 9]], "atoms_Å": "Te 0.000 0.000 0.000; C 2.052 -0.166 0.567; H 2.306 -1.211 0.728; H 2.648 0.232 -0.251; H 2.233 0.417 1.467; C -0.739 -0.852 1.814; H -0.430 -0.242 2.659; H -0.372 -1.870 1.918; H -1.826 -0.861 1.750"}}, {"species": "NH3", "name": "ammonia", "formula": "H3N", "smiles": "N", "spin": "singlet"}, {"species": "TeMe(NH2)", "name": "amido(methyl)tellurium", "formula": "CH5NTe", "spin": "singlet", "starts_relaxed": {"by the learned potential": 24, "by DFT, until clearly higher": 4}, "in_PBE0-D3(BJ)": {"bonds_to_the_centre": [{"ligand": "Me", "count": 1, "distances_Å": {"Te–C": 2.129}, "bond_order": 0.98, "relaxed_force_constant_N_per_m": 223, "ligand's_intrinsic_charge_e": -0.15}, {"ligand": "NH2", "count": 1, "distances_Å": {"Te–N": 2.029}, "bond_order": 0.94, "relaxed_force_constant_N_per_m": 246, "ligand's_intrinsic_charge_e": -0.29}], "angles_degrees": {"C–Te–N": [94]}, "centre's_charge_e": {"intrinsic": 0.44, "Bader": 0.64}, "dipole_moment_D": 0.33, "highest_filled_level_eV": -5.85, "orbital_gap_eV": 4.91, "zero_point_energy_kJ_per_mol": 163.9, "entropy_at_298_K_J_per_mol_K": 313, "strongest_harmonic_infrared_bands_[cm⁻¹,km/mol]": [[277, 28], [538, 28], [557, 33], [745, 40], [3648, 26]], "atoms_Å": "Te 0.000 0.000 0.000; C -0.345 1.045 -1.823; H -1.405 1.016 -2.059; H 0.223 0.537 -2.603; H 0.002 2.070 -1.721; N -1.184 1.230 1.098; H -1.937 0.706 1.523; H -0.649 1.671 1.833"}}, {"species": "CH4", "name": "methane", "formula": "CH4", "smiles": "C", "spin": "singlet"}], "run_times": ["search over shapes, conformers and spins, with the learned potential OrbMol-v2, 4 runs (4 to 9 atoms): 11 to 29 s each on 4 vCPUs (AMD EPYC).", "PBE0-D3(BJ) relaxations and vibrations, in the DFT code, 4 runs (4 to 9 atoms): 7 to 163 s each on 4 vCPUs (AMD EPYC).", "single points in four functionals, with PBE0's charges and bond orders, in the DFT code, 5 runs (4 to 13 atoms): 14 to 171 s each on 4 vCPUs (AMD EPYC).", "PBE0 single points without and with spin–orbit coupling, in the DFT code, 5 runs (4 to 13 atoms): 3 to 21 s each on 4 vCPUs (AMD EPYC).", "CCSD(T) in a triple-zeta basis, and MP2 in a quadruple-zeta one, in the DFT code, 2 runs (8 to 9 atoms): 21 to 29 s each on 8 vCPUs (AMD EPYC, Intel Xeon).", "CCSD(T) in a triple-zeta basis, and MP2 in a quadruple-zeta one, in the DFT code, 2 runs (4 to 5 atoms): 3 to 5 s each on 4 vCPUs (AMD EPYC).", "search for the saddle point, with the learned potential OrbMol-v2 (13 atoms): 170 s on 4 vCPUs (AMD EPYC).", "PBE0-D3(BJ) saddle search and vibrations, in the DFT code (13 atoms): 96 s on 4 vCPUs (AMD EPYC).", "CCSD(T) in a triple-zeta basis, and MP2 in a quadruple-zeta one, in the DFT code (13 atoms): 46 s on 16 vCPUs (AMD EPYC)."]}